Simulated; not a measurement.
{"material": "amorphous Hf₃₂Ta₂₇Bi₂₄Zr₁₇ oxide", "family": "optical oxide films and glasses", "design": {"base": "Hf", "second": "Zr", "second_percent": 17, "third": "Bi", "third_percent": 24, "fourth": "Ta", "fourth_percent": 27}, "nominal_atomic_percent": {"Bi": 7.96, "Hf": 10.61, "O": 66.83, "Ta": 8.96, "Zr": 5.64}, "method": "One cell of this glass, which learned potentials quenched from the melt and DFT then relaxed. One cell's values scatter about the glass's. Springs kept the hot anions from pairing. So fast a quench leaves more disorder than a real glass has, and the composition may really crystallise or unmix. VASP then calculated the cells in r²SCAN+rVV10 at one k-point, without spin. A cell counts as relaxed if no force is over 0.15 eV/Å. A learned potential proposes how the ions follow a strain or a field, and directions in which it slides are pinned. That can leave one cell's modulus a fifth too high. The moduli are Voigt's averages, an upper bound. Neighbours are counted within 1.32 times the cation's usual distance to its three nearest anions, and their means are over the cations. The mean bond length averages each kind of bond's median. The formation energy is from the elements' crystals and molecules, whose runs had their own cutoff and k-meshes, with no correction. The electrons' responses are plain r²SCAN's. The spectrum is of independent electrons on a finer mesh, with the empty bands raised by HSE06's shift. Tauc's line is fitted where α is 30,000 to 200,000 per cm, and no gap is given where it ends well below the cells' lowest transitions. The index is at 633 nm, from ε∞ in a finite field, with that spectrum's dispersion.", "check_against_measurements": {"summary": "Against measurements on dense films and bulk glasses of oxides and oxynitrides, this method's mean error, and its root-mean-square error in a change, were: density 1% low and 5% (45 cases); Young's modulus 18% low and 21% (29 cases); index 1% high and 3% (34 cases); dielectric constant κ 3% low and 37% (76 cases); Tauc gap 13% low and 23% (31 cases, and 1 with no value). Over amorphous materials of all sorts, they were 1% high and 2% for 50 bond lengths, and 1% high and 13% for 53 coordination numbers. No formation energy or thermal conductivity was compared.", "properties": {"density": {"bar": "met", "least_change_taken_as_resolved": "12%"}, "Young's modulus": {"bar": "missed, with an error in a change of 21% (23% among films), against a bar of 11% and 64% for predicting no change", "least_change_taken_as_resolved": "26%"}, "refractive index": {"bar": "missed, with an error in a change of 4.1% among films, against a bar of 3.5% and 19% for predicting no change", "least_change_taken_as_resolved": "7%"}, "dielectric constant κ": {"bar": "missed, with an error in a change of 37% (45% among films), against a bar of 15% and 90% for predicting no change", "least_change_taken_as_resolved": "57%"}, "Tauc gap": {"bar": "missed, with an error in a change of 23%, against a bar of 9% and 39% for predicting no change", "least_change_taken_as_resolved": "26%"}, "mean bond length": {"bar": "missed, with an error in a change of 2.7% among films, against a bar of 2% and 22% for predicting no change", "least_change_taken_as_resolved": "4%"}, "mean coordination number": {"bar": "missed, with an error in a change of 13% (15% among films), against a bar of 10% and 69% for predicting no change", "least_change_taken_as_resolved": "17%"}}}, "atoms_in_the_cell": {"Bi": 7, "Hf": 10, "O": 65, "Ta": 9, "Zr": 6}, "density_g_per_cm3": 8.158, "youngs_modulus_gpa": 107.051, "mean_coordination": 6.156, "mean_bond_length_angstrom": 2.136, "formation_energy_ev_per_atom": -3.052, "bulk_modulus_gpa": 86.161, "shear_modulus_gpa": 41.399, "failures": [], "structure_from_the_learned_potential": {"cubic_cell_side_angstrom": 11.025, "positions_angstrom": {"Bi": [[0.128, 2.562, 1.119], [5.788, 2.148, 2.896], [7.069, 5.191, 1.053], [9.995, 0.641, 4.304], [1.434, 7.403, 2.472], [6.795, 10.172, 5.019], [3.396, 10.846, 1.003]], "Hf": [[1.442, 5.359, 5.326], [6.311, 9.184, 0.253], [0.365, 10.08, 10.748], [10.245, 8.372, 5.596], [4.934, 3.481, 9.042], [7.024, 5.675, 5.322], [7.078, 6.689, 9.177], [8.438, 10.425, 8.27], [3.817, 6.5, 7.294], [7.05, 2.429, 6.519]], "O": [[7.945, 2.487, 0.727], [6.37, 10.267, 7.141], [5.083, 8.993, 1.942], [9.427, 3.999, 8.296], [8.842, 6.887, 10.107], [1.705, 0.713, 10.746], [6.088, 3.831, 4.761], [6.249, 0.191, 1.049], [0.486, 5.9, 9.355], [8.411, 1.122, 7.091], [8.812, 9.426, 6.478], [7.042, 8.991, 9.197], [5.408, 4.147, 1.765], [3.865, 6.63, 2.393], [6.634, 4.757, 9.864], [6.752, 2.669, 8.523], [0.268, 8.021, 10.613], [5.46, 5.31, 6.672], [5.297, 7.368, 8.505], [1.744, 5.696, 0.67], [10.203, 6.558, 1.83], [1.479, 3.56, 9.844], [3.523, 5.717, 5.339], [4.698, 9.829, 9.97], [3.844, 0.976, 2.825], [2.165, 0.452, 5.021], [8.164, 9.554, 0.753], [8.031, 0.669, 9.914], [0.494, 4.493, 7.141], [4.064, 8.424, 6.749], [7.877, 5.331, 3.345], [1.262, 1.704, 7.739], [2.764, 7.077, 9.164], [1.835, 5.264, 3.31], [10.156, 3.92, 2.611], [10.485, 4.646, 5.084], [2.357, 3.4, 5.425], [1.725, 9.578, 1.322], [7.84, 6.132, 7.401], [6.366, 7.151, 0.188], [3.436, 4.672, 8.252], [10.242, 2.023, 9.585], [1.847, 6.71, 6.851], [0.939, 9.102, 6.514], [3.896, 4.562, 10.761], [3.708, 10.668, 7.496], [2.18, 2.968, 1.807], [10.161, 0.336, 0.758], [4.043, 1.85, 9.558], [10.136, 9.843, 9.063], [10.371, 9.657, 4.066], [8.91, 6.601, 5.196], [5.983, 7.209, 4.39], [0.464, 1.464, 3.041], [4.744, 9.733, 4.61], [8.204, 4.034, 6.024], [4.852, 2.76, 6.943], [9.725, 4.455, 10.917], [2.737, 8.378, 4.094], [10.354, 7.032, 7.293], [3.996, 3.353, 3.658], [8.395, 0.671, 2.893], [0.207, 6.927, 4.32], [1.731, 9.754, 9.14], [6.38, 1.21, 4.993]], "Ta": [[9.627, 5.268, 6.833], [9.763, 5.494, 3.445], [2.359, 5.349, 9.914], [10.349, 6.236, 10.899], [4.57, 8.042, 3.463], [8.19, 0.448, 0.957], [5.102, 9.332, 8.19], [4.309, 3.952, 5.554], [0.294, 3.111, 8.496]], "Zr": [[2.753, 9.768, 5.704], [2.32, 2.008, 3.781], [8.364, 2.772, 9.805], [3.335, 4.638, 1.885], [2.57, 0.657, 8.847], [0.912, 7.94, 8.436]]}}, "structure_relaxed_by_dft": {"cubic_cell_side_angstrom": 10.957, "positions_angstrom": {"Bi": [[0.185, 2.506, 1.03], [5.816, 2.213, 2.937], [7.075, 5.154, 1.062], [10.021, 0.61, 4.291], [1.407, 7.442, 2.4], [6.8, 10.085, 4.955], [3.49, 10.888, 1.017]], "Hf": [[1.429, 5.346, 5.285], [6.262, 9.12, 0.239], [0.411, 10.022, 10.724], [10.184, 8.3, 5.521], [4.907, 3.47, 9.018], [6.962, 5.649, 5.285], [7.035, 6.654, 9.129], [8.429, 10.359, 8.219], [3.787, 6.495, 7.262], [7.016, 2.409, 6.513]], "O": [[7.874, 2.45, 0.75], [6.381, 10.247, 7.092], [4.964, 8.99, 1.888], [9.358, 3.936, 8.226], [8.806, 6.867, 10.031], [1.654, 0.763, 10.684], [6.042, 3.778, 4.761], [6.191, 0.178, 1.03], [0.457, 5.9, 9.256], [8.441, 1.161, 7.099], [8.757, 9.431, 6.352], [7.017, 8.941, 9.139], [5.367, 4.178, 1.785], [3.717, 6.656, 2.335], [6.604, 4.721, 9.799], [6.698, 2.606, 8.507], [0.298, 7.968, 10.646], [5.423, 5.282, 6.657], [5.264, 7.347, 8.466], [1.638, 5.594, 0.64], [10.075, 6.503, 1.827], [1.451, 3.51, 9.69], [3.5, 5.699, 5.307], [4.661, 9.793, 9.913], [3.893, 0.968, 2.913], [2.043, 0.451, 4.978], [8.117, 9.453, 0.799], [8.015, 0.619, 9.872], [0.505, 4.482, 7.106], [4.062, 8.402, 6.693], [7.799, 5.244, 3.339], [1.246, 1.587, 7.625], [2.738, 7.046, 9.112], [1.786, 5.16, 3.28], [10.047, 3.84, 2.577], [10.415, 4.595, 5.071], [2.333, 3.373, 5.432], [1.786, 9.576, 1.333], [7.779, 6.117, 7.347], [6.312, 7.098, 0.199], [3.4, 4.637, 8.173], [10.189, 1.973, 9.533], [1.825, 6.726, 6.789], [0.894, 9.082, 6.483], [3.857, 4.543, 10.681], [3.709, 10.641, 7.431], [2.268, 2.874, 1.745], [10.105, 0.327, 0.775], [4.036, 1.843, 9.576], [10.124, 9.671, 8.974], [10.372, 9.545, 3.955], [8.838, 6.569, 5.139], [5.918, 7.169, 4.323], [0.496, 1.445, 2.97], [4.685, 9.689, 4.566], [8.137, 4.016, 5.99], [4.823, 2.721, 6.94], [9.627, 4.408, 10.821], [2.663, 8.328, 4.09], [10.261, 7.012, 7.228], [3.974, 3.36, 3.663], [8.337, 0.618, 2.934], [0.207, 6.858, 4.291], [1.756, 9.708, 9.114], [6.397, 1.198, 4.988]], "Ta": [[9.556, 5.234, 6.801], [9.699, 5.414, 3.417], [2.314, 5.31, 9.815], [10.299, 6.181, 10.843], [4.496, 8.034, 3.435], [8.139, 0.415, 0.992], [5.091, 9.313, 8.129], [4.254, 3.926, 5.569], [0.274, 3.011, 8.349]], "Zr": [[2.709, 9.728, 5.676], [2.317, 2.009, 3.757], [8.322, 2.746, 9.759], [3.293, 4.619, 1.874], [2.573, 0.661, 8.816], [0.858, 7.933, 8.384]]}}, "run_times": ["melt and quench on the learned potential PET-MAD-S 1.6 (with VASP's single points, to correct its pressure), 6 runs (97 to 100 atoms): 6,628 to 8,089 s each on 4 vCPUs (AMD EPYC).", "r²SCAN+rVV10 relaxation in VASP, 6 runs (97 to 100 atoms): 480 to 1,139 s each on 16 vCPUs (AMD EPYC, Intel Xeon).", "r²SCAN response to a field in VASP, 4 runs (99 to 100 atoms): 1,028 to 3,043 s each on 16 vCPUs (AMD EPYC, Intel Xeon).", "r²SCAN response to a field in VASP (again, by damped steps, as the Born charges had missed their sum rule), 4 runs (99 to 100 atoms): 2,901 to 5,552 s each on 16 vCPUs (AMD EPYC).", "r²SCAN+rVV10 force constants in VASP, 4 runs (99 to 100 atoms): 646 to 1,118 s each on 16 vCPUs (AMD EPYC).", "r²SCAN+rVV10 elastic constants in VASP, 6 runs (97 to 100 atoms): 1,088 to 1,576 s each on 16 vCPUs (AMD EPYC).", "HSE06 levels in VASP, 4 runs (99 to 100 atoms): 335 to 468 s each on 16 vCPUs (AMD EPYC).", "r²SCAN optical spectrum in VASP, 4 runs (99 to 100 atoms): 827 to 1,243 s each on 16 vCPUs (AMD EPYC, Intel Xeon)."]}